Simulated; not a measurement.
{"material": "amorphous Al₀.₈Mg₀.₂O₁.₄ on GaN", "family": "amorphous insulators on GaN and silicon carbide", "design": {"channel": "GaN", "host": "Al", "guest": "Mg", "share": 0.2, "nitrogen": 0}, "what": "one cell of amorphous Al₀.₈Mg₀.₂O₁.₄", "formula": "Al40Mg10O70", "method": "Quenched from the melt with the learned potential PET-MAD, which also gave the vibrations, and relaxed with its cell in r²SCAN (our DFT code). The gap with vibrations is from one snapshot, so its difference from the gap at rest is noisy. A gap is at Γ. It passes over one filled level for every 20 anions, and up to as many empty ones that are spread over fewer than ten atoms. Our DFT code is version 0.2.0, and VASP is version 6.6.1, in our patched build r10. PET-MAD gives forces in two ways, as the gradient of its energy and by a quicker direct prediction, which needn't agree with it. This cell was quenched with the gradient, and the glasses in the method's own check against measurements with the direct forces. The optical permittivity is from r²SCAN in VASP.", "check_against_measurements": {"summary": "Barriers for holes were compared with 18 photoemission values from three groups, mostly of simple oxides on GaN. A change of insulator within one group's values was 0.63 eV off, against 1.03 eV for predicting no change, but among the metal oxides alone it was hardly better than predicting no change. Barriers for electrons failed the same check (1.6 eV off, no better than no change), and oxynitrides, the interface's own dipole and the other properties are unchecked.", "properties": {"barrier for holes": {"bar": "missed, with an error in a change of 0.63 eV, where 0.5 was allowed and predicting no change gives 1.03", "least_change_taken_as_resolved": "0.65 eV"}}, "failed": {"barrier for electrons": "an error in a change of 1.63 eV, against a bar of 0.50 and 1.60 for predicting no change"}}, "known_limit": "Against 12 measured cases on GaN and SiC, ten of this method's conduction edges were within about 0.8 eV, as often high as low. MgO's was about 3 eV too low, and that of an oxide of Al and Ti 1.5 eV too high. So a change in the barrier for electrons between insulators was no better than predicting none.", "caveats": ["By our own rule, a cell is partly crystallised if its cations' strongest Bragg peak is over half a perfect crystal's. Glassy ones have 0.15 to 0.4 of it, and some lie between.", "The hybrid's gaps of these glasses can miss those of real films by about 2 eV either way. Silica's is 9.9 eV against a measured 8.9 (Afanas'ev and Stesmans, 2000), and MgO's barriers on GaN are 2.3 eV for holes and 0.1 for electrons, against a measured 1.2 and 2.8 (Supardan and colleagues, 2019)."], "quench_ps": 14.1, "partly_crystallised": false, "density_g_cm3": 2.883, "optical_permittivity_zz": 2.651, "gap_ev": {"r2scan": 4.197, "hse06": 5.277, "dielectric_dependent_pbe0": 7.284, "dielectric_dependent_pbe0_with_vibrations": 6.899}, "cations": {"Al": {"anions_around": 4.35, "median_bond_angstrom": 1.789}, "Mg": {"anions_around": 4.7, "median_bond_angstrom": 2.036}}, "largest_force_left_ev_angstrom": 0.07, "structure_from_learned_potential": {"lattice_angstrom": [[11.197, 0.0, 0.0], [0.0, 11.197, 0.0], [0.0, 0.0, 11.197]], "sites_fractional": [["O", 0.9934, 0.7421, 0.9762], ["O", 0.45, 0.2424, 0.8767], ["O", 0.851, 0.4705, 0.4814], ["O", 0.6051, 0.2274, 0.7203], ["Al", 0.7072, 0.4118, 0.4765], ["O", 0.4243, 0.4155, 0.7101], ["Al", 0.129, 0.7966, 0.0393], ["O", 0.543, 0.2111, 0.4509], ["Al", 0.3218, 0.2895, 0.952], ["O", 0.415, 0.667, 0.0739], ["O", 0.7596, 0.1559, 0.3089], ["O", 0.6732, 0.4281, 0.7301], ["Al", 0.8828, 0.7628, 0.6441], ["O", 0.0423, 0.5746, 0.3253], ["Al", 0.8747, 0.2364, 0.2192], ["O", 0.2251, 0.1649, 0.9368], ["Al", 0.3954, 0.1216, 0.4883], ["Al", 0.2642, 0.7068, 0.7808], ["Al", 0.5431, 0.3601, 0.8045], ["Al", 0.3887, 0.7845, 0.9773], ["Mg", 0.9362, 0.3344, 0.5481], ["Mg", 0.4441, 0.3722, 0.541], ["Al", 0.7635, 0.2868, 0.7128], ["Al", 0.1061, 0.1926, 0.8362], ["O", 0.2271, 0.8352, 0.6947], ["Al", 0.176, 0.5275, 0.9701], ["Mg", 0.3737, 0.9308, 0.6632], ["O", 0.991, 0.1312, 0.2301], ["Al", 0.0187, 0.4763, 0.2012], ["O", 0.0435, 0.941, 0.5434], ["O", 0.644, 0.8793, 0.7425], ["Al", 0.6548, 0.9546, 0.9986], ["O", 0.6078, 0.3883, 0.9629], ["O", 0.3834, 0.0824, 0.3329], ["Mg", 0.5303, 0.5378, 0.0321], ["O", 0.8888, 0.9196, 0.7044], ["Al", 0.0697, 0.9124, 0.7004], ["Al", 0.2692, 0.4305, 0.7417], ["O", 0.7982, 0.9259, 0.9318], ["O", 0.7834, 0.2867, 0.101], ["O", 0.1627, 0.9699, 0.3068], ["O", 0.0313, 0.7569, 0.7258], ["Al", 0.1662, 0.6756, 0.3135], ["Al", 0.8947, 0.8488, 0.0277], ["O", 0.9645, 0.6885, 0.5256], ["O", 0.6699, 0.5444, 0.1437], ["O", 0.0312, 0.1993, 0.5045], ["O", 0.1616, 0.7487, 0.1805], ["O", 0.343, 0.3148, 0.0991], ["O", 0.4132, 0.7486, 0.8192], ["O", 0.9741, 0.3474, 0.2751], ["Al", 0.6451, 0.894, 0.5827], ["Mg", 0.179, 0.1729, 0.6031], ["O", 0.4915, 0.069, 0.6259], ["O", 0.8811, 0.9275, 0.3093], ["O", 0.9031, 0.3633, 0.714], ["O", 0.2782, 0.0141, 0.5327], ["O", 0.7626, 0.7966, 0.535], ["O", 0.2864, 0.4362, 0.9032], ["Mg", 0.628, 0.2092, 0.0423], ["Al", 0.794, 0.8137, 0.3828], ["Al", 0.018, 0.9808, 0.2348], ["Mg", 0.9094, 0.0635, 0.5834], ["O", 0.6827, 0.0326, 0.1257], ["Al", 0.297, 0.428, 0.2101], ["O", 0.3225, 0.2502, 0.5367], ["Al", 0.629, 0.1548, 0.5735], ["O", 0.4544, 0.4836, 0.2065], ["O", 0.231, 0.5796, 0.6919], ["O", 0.3945, 0.8309, 0.2733], ["O", 0.5643, 0.4779, 0.4678], ["O", 0.0571, 0.5045, 0.8747], ["O", 0.5403, 0.6662, 0.3173], ["O", 0.8112, 0.6678, 0.327], ["Mg", 0.098, 0.2319, 0.3385], ["O", 0.7186, 0.0294, 0.5472], ["Al", 0.3036, 0.0321, 0.9639], ["Al", 0.7915, 0.6425, 0.171], ["Al", 0.7417, 0.0048, 0.264], ["Al", 0.5057, 0.1134, 0.7945], ["O", 0.6158, 0.6287, 0.8807], ["O", 0.5406, 0.8499, 0.975], ["O", 0.1905, 0.7633, 0.4413], ["Al", 0.572, 0.7713, 0.8368], ["Al", 0.3726, 0.1985, 0.21], ["O", 0.5062, 0.8479, 0.5235], ["Al", 0.1726, 0.9197, 0.461], ["O", 0.3906, 0.0111, 0.8339], ["Al", 0.5209, 0.8138, 0.3714], ["O", 0.5308, 0.2188, 0.1935], ["O", 0.629, 0.0744, 0.895], ["O", 0.0209, 0.9242, 0.09], ["Al", 0.9533, 0.39, 0.8588], ["Al", 0.6229, 0.2378, 0.3137], ["O", 0.2851, 0.5753, 0.2977], ["Al", 0.3161, 0.9673, 0.248], ["O", 0.6587, 0.8881, 0.3352], ["O", 0.7473, 0.2756, 0.5499], ["Mg", 0.1285, 0.6917, 0.5894], ["O", 0.2599, 0.2955, 0.2938], ["O", 0.9973, 0.2584, 0.9209], ["Mg", 0.9677, 0.6467, 0.8418], ["O", 0.0996, 0.0638, 0.745], ["Al", 0.9167, 0.5926, 0.4187], ["O", 0.7863, 0.7844, 0.1162], ["O", 0.8208, 0.6567, 0.7442], ["O", 0.1573, 0.4777, 0.1201], ["Al", 0.5797, 0.5083, 0.3005], ["O", 0.8261, 0.4759, 0.9135], ["Al", 0.7757, 0.9958, 0.7908], ["Al", 0.7582, 0.4337, 0.0524], ["O", 0.8186, 0.1378, 0.7363], ["O", 0.2624, 0.8829, 0.9957], ["O", 0.2158, 0.6782, 0.933], ["Al", 0.7301, 0.55, 0.8083], ["O", 0.8903, 0.5263, 0.1288], ["O", 0.6855, 0.3824, 0.3187], ["O", 0.1753, 0.3009, 0.7343], ["O", 0.3382, 0.0611, 0.119], ["Al", 0.4047, 0.657, 0.2296]]}, "structure_after_r2scan": {"lattice_angstrom": [[11.12, -0.127, 0.044], [-0.127, 11.153, 0.166], [0.044, 0.166, 11.346]], "sites_fractional": [["O", 0.9954, 0.761, 0.9632], ["O", 0.4392, 0.2466, 0.8724], ["O", 0.8564, 0.4669, 0.4812], ["O", 0.5989, 0.2286, 0.7197], ["Al", 0.7116, 0.4078, 0.473], ["O", 0.4251, 0.4224, 0.7105], ["Al", 0.1225, 0.8076, 0.0435], ["O", 0.5486, 0.2048, 0.4502], ["Al", 0.3165, 0.29, 0.9552], ["O", 0.4137, 0.6627, 0.0743], ["O", 0.7619, 0.1527, 0.3066], ["O", 0.6741, 0.4275, 0.7351], ["Al", 0.883, 0.7588, 0.6405], ["O", 0.0447, 0.5727, 0.3271], ["Al", 0.8783, 0.236, 0.2174], ["O", 0.2195, 0.1629, 0.9406], ["Al", 0.3986, 0.1221, 0.485], ["Al", 0.2641, 0.706, 0.7767], ["Al", 0.5403, 0.3615, 0.8061], ["Al", 0.3784, 0.7765, 0.9735], ["Mg", 0.9395, 0.334, 0.5557], ["Mg", 0.4473, 0.3756, 0.5475], ["Al", 0.7601, 0.2857, 0.7153], ["Al", 0.104, 0.1891, 0.8354], ["O", 0.2258, 0.8356, 0.6933], ["Al", 0.1778, 0.5286, 0.9705], ["Mg", 0.3712, 0.935, 0.6674], ["O", 0.9939, 0.1316, 0.2311], ["Al", 0.0207, 0.4809, 0.2021], ["O", 0.0469, 0.9414, 0.5415], ["O", 0.6458, 0.8807, 0.7416], ["Al", 0.6477, 0.9601, 0.9987], ["O", 0.6062, 0.3878, 0.9644], ["O", 0.385, 0.0821, 0.3319], ["Mg", 0.5291, 0.5334, 0.0351], ["O", 0.8925, 0.9153, 0.6993], ["Al", 0.0707, 0.9101, 0.6976], ["Al", 0.2696, 0.4316, 0.7434], ["O", 0.7911, 0.9319, 0.9279], ["O", 0.7869, 0.2894, 0.102], ["O", 0.1655, 0.9683, 0.3047], ["O", 0.0297, 0.7509, 0.7191], ["Al", 0.1684, 0.6778, 0.3134], ["Al", 0.8924, 0.8583, 0.0227], ["O", 0.962, 0.691, 0.5199], ["O", 0.6716, 0.5435, 0.1435], ["O", 0.0315, 0.2008, 0.5061], ["O", 0.1493, 0.7482, 0.1802], ["O", 0.3441, 0.3183, 0.0983], ["O", 0.413, 0.7518, 0.8156], ["O", 0.9761, 0.3477, 0.2726], ["Al", 0.6436, 0.8914, 0.5811], ["Mg", 0.181, 0.1734, 0.6037], ["O", 0.493, 0.0652, 0.6277], ["O", 0.8837, 0.9249, 0.3101], ["O", 0.9023, 0.363, 0.7182], ["O", 0.2798, 0.0141, 0.5312], ["O", 0.7607, 0.7942, 0.5366], ["O", 0.2829, 0.4361, 0.9024], ["Mg", 0.6294, 0.2096, 0.0457], ["Al", 0.795, 0.8097, 0.3859], ["Al", 0.0206, 0.9811, 0.2347], ["Mg", 0.9106, 0.0604, 0.5748], ["O", 0.6875, 0.0288, 0.1258], ["Al", 0.2971, 0.4282, 0.21], ["O", 0.3284, 0.2493, 0.5369], ["Al", 0.6306, 0.1508, 0.5767], ["O", 0.4554, 0.4819, 0.2121], ["O", 0.2297, 0.5795, 0.6912], ["O", 0.3962, 0.829, 0.2721], ["O", 0.5703, 0.4757, 0.4669], ["O", 0.0553, 0.5077, 0.8806], ["O", 0.5426, 0.6645, 0.3165], ["O", 0.8108, 0.6657, 0.3271], ["Mg", 0.0972, 0.2328, 0.3394], ["O", 0.7206, 0.0277, 0.5453], ["Al", 0.3041, 0.0336, 0.9665], ["Al", 0.7937, 0.6439, 0.1726], ["Al", 0.7446, 0.0016, 0.2628], ["Al", 0.5003, 0.1173, 0.7989], ["O", 0.6127, 0.6277, 0.8831], ["O", 0.5364, 0.8488, 0.9728], ["O", 0.1924, 0.7633, 0.4395], ["Al", 0.5712, 0.7722, 0.8398], ["Al", 0.3743, 0.2004, 0.2096], ["O", 0.506, 0.8432, 0.5216], ["Al", 0.1753, 0.9198, 0.4589], ["O", 0.382, 0.0136, 0.8327], ["Al", 0.5205, 0.8097, 0.3726], ["O", 0.5337, 0.2208, 0.1949], ["O", 0.6089, 0.0863, 0.9122], ["O", 0.0188, 0.9313, 0.0904], ["Al", 0.9525, 0.3898, 0.8606], ["Al", 0.6263, 0.2344, 0.3134], ["O", 0.2844, 0.5766, 0.2952], ["Al", 0.3208, 0.9671, 0.247], ["O", 0.6607, 0.8844, 0.3367], ["O", 0.7481, 0.2749, 0.5542], ["Mg", 0.1271, 0.6907, 0.5873], ["O", 0.2613, 0.2926, 0.2932], ["O", 0.9956, 0.2552, 0.9183], ["Mg", 0.9636, 0.6491, 0.8456], ["O", 0.0988, 0.0617, 0.7449], ["Al", 0.9189, 0.5925, 0.4168], ["O", 0.7896, 0.7848, 0.1135], ["O", 0.8176, 0.6572, 0.7457], ["O", 0.1596, 0.479, 0.1203], ["Al", 0.5822, 0.5065, 0.3023], ["O", 0.8269, 0.4779, 0.9152], ["Al", 0.7805, 0.9847, 0.7808], ["Al", 0.7603, 0.437, 0.0551], ["O", 0.81, 0.1332, 0.7346], ["O", 0.2618, 0.8834, 0.0002], ["O", 0.2236, 0.6791, 0.9304], ["Al", 0.7264, 0.5491, 0.8129], ["O", 0.8939, 0.5322, 0.1283], ["O", 0.6885, 0.3813, 0.3189], ["O", 0.175, 0.3005, 0.7331], ["O", 0.3418, 0.0633, 0.1184], ["Al", 0.4093, 0.6548, 0.2283]]}, "run_times": ["r²SCAN and HSE06 on the channel's crystal in our DFT code (4 atoms): 11 s on 16 vCPUs (Intel Xeon).", "melt and quench of the insulator on the channel with PET-MAD, 10 runs (309 atoms): 1,320 to 1,928 s each on 16 vCPUs (AMD EPYC).", "r²SCAN relaxation of the stack in our DFT code, 10 runs (399 atoms): 326 to 770 s each on 16 vCPUs (AMD EPYC, Intel Xeon).", "melt, quench and vibrations of the glass with PET-MAD, on its energy's gradient, 6 runs (120 atoms): 5,809 to 6,019 s each on 4 vCPUs (AMD EPYC).", "r²SCAN relaxation of the glass in our DFT code, 6 runs (120 atoms): 62 to 354 s each on 16 vCPUs (AMD EPYC, Intel Xeon).", "levels of the glass in our DFT code, once with HSE06 and twice with dielectric-dependent PBE0, 6 runs (120 atoms): 157 to 385 s each on 16 vCPUs (AMD EPYC, Intel Xeon)."]}